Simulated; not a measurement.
{"formula": "Zn3Sb4O6F6", "space_group": "I-43m", "property": "pair of antisites", "of": {"defect": "Sb and Zn on each other's sites", "charge": 0}, "method": {"name": "r²SCAN supercell, relaxed in a fixed cell", "program": "dft", "known_error": "It wasn't checked against measurement; in our tests larger cells changed it by up to 0.52 eV, and may change it by more where the two atoms aren't neighbours or leave their sites."}, "notes": ["Two nearby atoms of unlike elements, from among Sb and Zn, were exchanged in a supercell of 76 atoms that repeats every 11.5 Å, and all atoms were relaxed in the fixed cell.", "Only the neutral defect was calculated, though in a crystal with a gap a charged one may cost less.", "The values leave out spin–orbit coupling.", "The remaining notes are on the crystal's structure and ground state.", "The gap in r²SCAN is typically 20 to 30% too narrow, by our tests."], "values": {"energy_to_exchange_two_nearby_atoms_eV": 2.24}, "structure": {"cell": {"a": 8.167}, "sites": [["Zn", "6b", 0, 0.5, 0.5], ["Sb", "8c", 0.1608, 0.1608, 0.1608], ["O", "12e", 0.2498, 0, 0], ["F", "12d", 0.25, 0.5, 0]], "relaxed_in": "r²SCAN", "starting_structure": "a measured one from the Crystallography Open Database"}, "ground_state": {"method": "r²SCAN", "program": "dft", "energy_above_hull_meV_per_atom": 0, "magnetic_order": "none"}, "notes_on_the_results": {"notes": ["The pair is Sb–Zn (3.34 Å), whose exchange takes 2.24 eV.", "The mean distance to the atoms that were nearest to each site goes from 1.99 to 1.93 Å with Zn on Sb's site (3 O) and from 2.04 to 2.20 Å with Sb on Zn's site (2 O and 4 F, which end at 1.99 to 2.53 Å). Those atoms are each site's nearest before the swap, and needn't be so afterwards. The distances that shorten by 0.4 Å or more, to under 3.6 Å, are 2 F–Zn from 3.15 to 2.33 Å, 1 O–Zn from 3.83 to 3.40 Å, 2 F–Zn from 4.57 to 3.49 Å, 2 F–O from 4.08 to 2.96 Å and 6 F–O from 4.08 to 3.50 Å. In all, 2 F move by 1.1 Å.", "The crystal's gap in r²SCAN is 3.53 eV, and the swap leaves 2.0 electrons in it, about 0.6 eV above the valence band. Further filled levels lie up to about 0.2 eV above the valence band.", "The swap is set against the supercell relaxed without it, which lies 0.08 eV under the undistorted crystal. A learned potential (PET-OMat) finds the crystal itself ready to distort, as DFT does, so DFT started from the undistorted crystal. Other minima weren't looked for, and one may be lower."]}, "run_times": {"this_property": ["The learned potential PET-OMat, relaxations of a supercell with an antisite pair (76 atoms, 1 defect position): 33 s on 16 vCPUs (Intel Xeon).", "r²SCAN relaxation in a fixed cell, 2 runs (76 atoms, 2×2×2 k-mesh): 31 s (6 steps) and 55 s (11 steps) on 16 vCPUs (AMD EPYC).", "r²SCAN single point, 4 runs (76 atoms): from 27 s (16 k-points) to 31 s (2×2×2 k-mesh, spin-polarised) on 16 vCPUs (AMD EPYC), summing to 1.9 min.", "r²SCAN single point (19 atoms, 4×4×4 k-mesh): 12 s on 4 vCPUs (AMD EPYC).", "r²SCAN single point (19 atoms, 32 k-points): 9 s on 4 vCPUs (AMD EPYC).", "Together these used 64 vCPU-minutes.", "Its runs, timed or not, include those on the perfect crystal."]}}